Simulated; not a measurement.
{"material": "amorphous Si₃N₄", "defect": "Se in place of N", "method": "These results are calculated by density functional theory, in the hybrid HSE06 unless a key names another functional. The film is modelled by 6 periodic cells, with no surface, which were chosen from 32 for a low energy, a wide gap and few dangling bonds. First learned NEP potentials quenched them from the melt at about 20 K/ps and a chosen density, with springs against gas molecules, and the learned PET-MAD-S 1.6 annealed those. r²SCAN then aged each by keeping whichever of over 100 local disturbances lowered it, and r²SCAN+rVV10 relaxed it to zero stress. Plain r²SCAN then relaxed its atoms once more. Each site is a random N atom of a cell. The film only relaxes about the defect, and isn't melted or annealed with it, so an impurity that was there during growth may be bonded otherwise. Our plane-wave PAW DFT code relaxed each charge at fixed volume and spin, first in r²SCAN (500 eV) from distorted starts and from the neighbouring charges' structures, and then in HSE06 (450 eV) from the best of those, at Γ. Spin–orbit coupling and zero-point motion are left out. Charged cells have Kumagai and Oba's correction, and vertical levels that of Gake et al., both in our own code, with the film's dielectric constants from perturbation theory in r²SCAN, at Γ in one to three of its cells.", "known_error": "In our tests, mostly on vacancies, H and main-group guests in oxides and nitrides, a site's thermodynamic level in HSE06 moved by 0.05 eV in VASP at the same structures (root mean square), by 0.2 in a cell four times as large, and by 0.2 with 60% more starts, which moved a mean of six sites by 0.1. Most hardly moved, and a few by 1 eV or more. Those starts moved HSE06's vertical levels by 0.4 eV, and formation energies in both HSE06 and r²SCAN by 0.2, apart from two sites in Si₃N₄. Where we compared them, HSE06's gaps of such cells lay from about 1.5 eV under measured ones (SiO₂ and AlN) to about 1 over (Nb₂O₅), so whether a level near an edge is in a real film's gap isn't settled.", "check_against_measurements": "We found no measured level of an identified defect in an amorphous nitride. In HSE06, eleven vertical levels in amorphous oxides were 0.9 eV from measured absorption, photoemission and detrapping energies (root mean square), which misses our bar of 0.6, though an absorption also has the attraction that these leave out. The error in a change was 1.2 eV, against 2.1 for predicting none. HSE06's thermodynamic levels in two silicate glasses failed against redox potentials in melts: under 80% of pairs were in order, and changes were worse than predicting none. A melt compensates each charge and these cells don't, and the errors follow the defect's charge, by about 1 eV for each unit.", "warnings": ["Some of these results are doubtful; see the notes after them."], "definitions": "A level is the Fermi level at which two relaxed charges are equal in energy, whatever barrier lies between them. A vertical level keeps the atoms of its first charge, and has no attraction between electron and hole. Each method's edges are its own highest filled and lowest empty levels of the same cell with nothing added. They can be tail states, and they and the film's own traps can lie on the miscoordinated atoms that a fast quench leaves. U is the level at which a charge gains an electron less that at which it loses one. It is given only at sites where every carrier is on or beside the defect, so its mean needn't be the difference of the mean levels. A carrier counts as spread if under about half of it lies in a sphere of 15 atoms' volume. So small a cell can't hold a shallow, hydrogen-like state. A state with no unpaired electron is spin-restricted. Each method has its own state of each charge, which is the lowest that it found, except that one with a spread carrier has to be 0.7 eV lower to count, and one with a carrier trapped elsewhere 0.5 eV. Charges that weren't tried can be lower, as the film itself can trap further carriers. A bond is any contact within 0.45 Å of the covalent radii's sum that no third atom bridges at over 80°. Formation energies have the Fermi level at the method's own valence edge, and exchange atoms with trigonal Se and N₂ molecules. They leave out what the glass itself gained, where undoing the defect shows a gain. An atom's spin or share is that in its Voronoi cell.", "charges_tried": ["+2", "+1", "0", "−1"], "site": "5 of 6", "place_angstrom": [4.84, 0.74, 3.73], "bonds_of_the_N_that_was_there_in_r2scan": "Si at 1.73, Si at 1.73, Si at 1.77 Å", "the_host_cells_atoms_by_number_of_bonds_in_r2scan": {"N": {"3": 62, "4": 2}, "Si": {"4": 46, "5": 2}}, "structure_before_relaxing_made_from_the_r2scan_host": {"lattice_angstrom": [[10.525, -0.231, 0.111], [-0.231, 10.888, -0.115], [0.111, -0.115, 10.634]], "positions_angstrom": {"N1": [6.14, 2.13, 5.63], "N2": [4.15, 8.65, 9.41], "N3": [0.0, 9.87, 6.11], "N4": [9.1, 1.1, 1.69], "N5": [2.66, 4.14, 2.03], "N6": [0.7, 3.73, 5.88], "N7": [0.6, 5.98, 2.21], "N8": [2.1, 9.37, 7.78], "N9": [10.3, 8.04, 4.06], "N10": [5.44, 8.87, 4.57], "N11": [0.12, 5.37, 7.87], "N12": [2.52, 6.54, 8.42], "N13": [10.25, 6.74, 10.46], "N14": [2.95, 8.1, 3.12], "N15": [2.86, 10.4, 5.28], "N16": [4.92, 2.4, 8.09], "N17": [0.61, 7.28, 6.35], "N18": [9.26, -0.08, 9.71], "N19": [9.66, 2.34, 9.97], "N20": [4.09, 3.38, 10.2], "N21": [3.01, 10.22, 1.38], "N22": [3.93, 6.18, 0.25], "N23": [1.98, 7.76, 0.43], "N24": [7.97, 9.68, 3.12], "N25": [8.22, 8.2, 5.68], "N26": [0.35, 0.19, 3.72], "N27": [6.12, 10.61, 1.55], "N28": [1.26, 1.12, 6.49], "N29": [5.15, 4.62, 6.05], "N30": [10.47, 2.83, 3.38], "N31": [7.03, 5.16, 3.85], "N32": [1.1, 1.26, 0.99], "N33": [8.49, 5.02, 9.68], "N34": [3.44, 2.35, 5.84], "N35": [2.41, 1.85, 3.49], "N36": [1.78, 5.57, 4.56], "N37": [8.13, 8.81, 0.47], "N38": [6.83, 9.54, 8.66], "N39": [6.42, 5.4, 0.99], "N40": [5.69, 7.95, 1.97], "N41": [5.95, 7.3, 7.39], "N42": [8.55, 3.98, 1.61], "N43": [3.24, 7.78, 5.89], "N44": [8.38, 3.35, 5.62], "N45": [6.32, 7.19, 10.03], "N46": [8.67, 6.76, 2.26], "N47": [4.72, 10.14, 7.23], "N48": [7.15, 2.58, 10.06], "N49": [4.03, 1.66, 1.36], "N50": [7.44, 1.88, 3.26], "N51": [3.21, 0.65, 9.47], "N52": [7.64, 5.71, 6.67], "N53": [7.04, 10.66, 5.75], "N54": [5.97, 4.81, 8.76], "N55": [2.23, 3.36, 8.13], "N56": [9.67, 5.49, 4.77], "N57": [7.55, 1.21, 7.78], "N58": [4.93, 3.42, 3.47], "N59": [4.44, 6.27, 3.86], "N60": [1.66, 4.91, 10.36], "N61": [8.75, 7.65, 8.43], "N62": [0.15, 9.09, 1.59], "N63": [9.34, 1.27, 5.51], "Si64": [6.0, 5.54, 7.22], "Si65": [1.6, 10.38, 6.49], "Si66": [8.34, 9.19, 9.41], "Si67": [9.95, 9.41, 3.14], "Si68": [3.11, 4.68, 0.42], "Si69": [2.07, 8.8, 1.75], "Si70": [3.39, 1.04, 4.69], "Si71": [2.76, 0.76, 0.57], "Si72": [5.68, 3.25, 9.38], "Si73": [6.94, 5.61, 9.91], "Si74": [6.44, 10.62, 7.35], "Si75": [1.4, 4.75, 3.05], "Si76": [4.68, 0.23, 2.08], "Si77": [8.56, 3.54, 10.53], "Si78": [7.62, 5.35, 2.2], "Si79": [7.73, 0.42, 2.46], "Si80": [8.31, 1.43, 9.26], "Si81": [0.03, 0.45, 5.46], "Si82": [3.52, 10.02, 8.53], "Si83": [10.05, 1.04, 0.24], "Si84": [0.92, 6.4, 0.55], "Si85": [4.72, 7.88, 3.34], "Si86": [3.43, 2.38, 8.95], "Si87": [5.4, 6.75, 0.8], "Si88": [5.9, 2.08, 3.99], "Si89": [7.67, 7.37, 7.05], "Si90": [4.92, 2.91, 6.47], "Si91": [7.75, 1.63, 6.09], "Si92": [7.14, 9.31, 4.81], "Si93": [3.21, 7.25, 9.87], "Si94": [9.61, 6.15, 8.97], "Si95": [9.91, 2.84, 5.18], "Si96": [3.59, 2.8, 2.58], "Si97": [9.41, 7.81, 1.01], "Si98": [4.15, 9.3, 5.74], "Si99": [8.1, 4.95, 5.23], "Si100": [0.47, 5.53, 5.91], "Si101": [5.34, 4.91, 4.3], "Si102": [8.87, 2.61, 2.54], "Si103": [2.08, 7.7, 7.17], "Si104": [0.91, 1.52, 2.78], "Si105": [9.96, 6.51, 3.39], "Si106": [2.89, 6.87, 4.43], "Si107": [6.92, 9.07, 1.65], "Si108": [1.61, 4.97, 8.63], "Si109": [10.02, 8.13, 5.72], "Si110": [5.72, 8.21, 8.82], "Si111": [1.89, 2.71, 6.55], "Se112": [4.84, 0.74, 3.73]}}, "gap_in_hse06_ev": 4.1, "gap_in_r2scan_ev": 3.12, "levels": [{"charges": "+2/+1", "above_valence_edge_in_hse06_ev": 0.11, "below_conduction_edge_in_hse06_ev": 3.99, "above_valence_edge_in_r2scan_ev": -0.44}, {"charges": "+1/0", "above_valence_edge_in_hse06_ev": 2.66, "below_conduction_edge_in_hse06_ev": 1.44, "above_valence_edge_in_r2scan_ev": 1.96, "notes_on_hse06": ["Here a carrier lies mainly on the film's atoms beyond the defect's first neighbours at charge 0, in a trap that the film has anyway or that the defect made."]}, {"charges": "0/−1", "above_valence_edge_in_hse06_ev": 3.31, "below_conduction_edge_in_hse06_ev": 0.79, "above_valence_edge_in_r2scan_ev": 2.7, "notes_on_hse06": ["Here a carrier lies mainly on the film's atoms beyond the defect's first neighbours at charge 0, in a trap that the film has anyway or that the defect made."]}], "vertical_levels": [{"from_charge": "+2", "to_charge": "+1", "above_valence_edge_in_hse06_ev": 1.06, "below_conduction_edge_in_hse06_ev": 3.05}], "gained_by_the_glass_itself_in_hse06_ev": 0.38, "gained_by_the_glass_itself_in_r2scan_ev": 0.34, "states_in_hse06": [{"charge": "+2", "unpaired_electrons": 1, "carriers": "on or beside the defect", "lowest_of_the_charges_tried_at_fermi_levels": "below 0.11 eV", "formation_energy_in_r2scan_ev": 3.62, "correction_included_in_hse06_ev": 1.2, "bonds_of_the_added_Se": "Si at 2.23, Si at 2.48 Å", "atoms_with_most_spin": [{"atom": "Se112", "spin": 0.49}, {"atom": "N10", "spin": 0.3, "from_the_added_atom_angstrom": 2.5, "bonds": "Si at 1.77, Si at 1.81, Si at 1.84 Å"}], "unpaired_electrons_tried_in_either_method": [1], "starts": {"HSE06": 1, "r²SCAN": 16}, "largest_force_ev_per_angstrom": 0.007, "relaxed_positions_of_atoms_that_moved_over_0.15_angstrom": {"N1": [6.34, 2.2, 5.74], "N3": [-0.18, 9.99, 6.14], "N5": [2.79, 4.1, 2.13], "N6": [0.51, 3.8, 5.89], "N15": [2.73, 10.34, 5.39], "N26": [0.22, 0.3, 3.71], "N27": [6.2, 10.57, 1.34], "N28": [1.35, 1.19, 6.18], "N31": [6.93, 5.54, 3.78], "N34": [3.4, 2.49, 5.89], "N44": [8.25, 3.63, 4.67], "N50": [7.57, 1.84, 3.17], "N53": [7.02, 10.48, 5.88], "N56": [9.7, 5.71, 4.81], "N57": [7.44, 1.03, 7.92], "N58": [5.17, 3.46, 3.55], "N63": [9.23, 1.47, 5.67], "Si65": [1.46, 10.36, 6.54], "Si70": [2.96, 1.09, 4.99], "Si74": [6.35, 10.46, 7.48], "Si76": [4.75, 0.08, 1.87], "Si81": [-0.09, 0.56, 5.41], "Si88": [6.71, 2.81, 4.21], "Si91": [7.65, 1.23, 6.26], "Si95": [9.79, 2.96, 5.03], "Si96": [3.77, 2.76, 2.69], "Si99": [8.09, 5.26, 5.05], "Si101": [5.3, 5.06, 4.3], "Si111": [1.8, 2.86, 6.55], "Se112": [5.14, 0.39, 4.04]}}, {"charge": "+1", "unpaired_electrons": 0, "lowest_of_the_charges_tried_at_fermi_levels": "above 0.11 eV and below 2.66 eV", "formation_energy_in_r2scan_ev": 3.19, "correction_included_in_hse06_ev": 0.4, "bonds_of_the_added_Se": "Si at 2.19, Si at 2.27, Si at 2.75 Å", "unpaired_electrons_tried_in_either_method": [0], "starts": {"HSE06": 1, "r²SCAN": 10}, "largest_force_ev_per_angstrom": 0.025, "relaxed_positions_of_atoms_that_moved_over_0.15_angstrom": {"N1": [6.34, 2.21, 5.75], "N3": [-0.16, 9.97, 6.13], "N5": [2.79, 4.1, 2.11], "N6": [0.5, 3.78, 5.88], "N10": [5.43, 8.71, 4.65], "N15": [2.74, 10.38, 5.39], "N21": [3.03, 10.2, 1.23], "N26": [0.23, 0.31, 3.73], "N27": [6.2, 10.57, 1.37], "N28": [1.25, 1.19, 6.35], "N31": [6.93, 5.58, 3.78], "N44": [8.23, 3.62, 4.63], "N50": [7.58, 1.83, 3.17], "N53": [7.04, 10.46, 5.88], "N56": [9.7, 5.69, 4.8], "N57": [7.44, 1.02, 7.91], "N58": [5.17, 3.5, 3.52], "N59": [4.29, 6.3, 3.81], "N63": [9.2, 1.47, 5.65], "Si70": [3.14, 1.08, 4.89], "Si74": [6.36, 10.44, 7.47], "Si76": [4.75, 0.12, 1.89], "Si81": [-0.09, 0.57, 5.45], "Si88": [6.67, 2.77, 4.18], "Si91": [7.64, 1.22, 6.25], "Si95": [9.77, 2.96, 5.02], "Si96": [3.78, 2.75, 2.67], "Si99": [8.08, 5.26, 5.04], "Si101": [5.3, 5.07, 4.28], "Si111": [1.79, 2.82, 6.55], "Se112": [5.15, 0.48, 4.01]}}, {"charge": "0", "unpaired_electrons": 1, "carriers": "some trapped elsewhere in the film", "lowest_of_the_charges_tried_at_fermi_levels": "above 2.66 eV and below 3.31 eV", "formation_energy_in_r2scan_ev": 5.15, "bonds_of_the_added_Se": "Si at 2.19, Si at 2.28 Å", "atoms_with_most_spin": [{"atom": "Si75", "spin": 0.57, "from_the_added_atom_angstrom": 5.6, "bonds": "N at 1.76, N at 1.79, N at 1.81 Å"}], "other_minima": [{"uncorrected_energy_over_this_in_hse06_ev": 0.19, "unpaired_electrons": 1}, {"uncorrected_energy_over_this_in_hse06_ev": 0.91, "unpaired_electrons": 1}], "unpaired_electrons_tried_in_either_method": [1], "starts": {"HSE06": 4, "r²SCAN": 22}, "largest_force_ev_per_angstrom": 0.033, "relaxed_positions_of_atoms_that_moved_over_0.15_angstrom": {"N1": [6.32, 2.2, 5.75], "N3": [-0.17, 10.0, 6.15], "N4": [9.05, 1.02, 1.56], "N5": [2.96, 4.21, 2.09], "N6": [0.49, 3.81, 5.82], "N7": [0.8, 6.04, 2.28], "N8": [1.99, 9.44, 7.86], "N10": [5.45, 8.74, 4.65], "N14": [2.94, 8.27, 3.17], "N15": [2.72, 10.42, 5.4], "N21": [3.0, 10.22, 1.22], "N27": [6.15, 10.52, 1.36], "N28": [1.25, 1.22, 6.31], "N30": [10.32, 2.59, 3.34], "N31": [6.93, 5.6, 3.77], "N34": [3.37, 2.51, 5.85], "N36": [1.82, 5.75, 4.74], "N44": [8.19, 3.62, 4.63], "N50": [7.48, 1.79, 3.14], "N53": [7.03, 10.47, 5.88], "N56": [9.71, 5.69, 4.8], "N57": [7.42, 1.03, 7.92], "N58": [5.18, 3.51, 3.53], "N59": [4.3, 6.34, 3.86], "N63": [9.19, 1.48, 5.69], "Si65": [1.45, 10.43, 6.55], "Si70": [3.08, 1.13, 4.87], "Si74": [6.36, 10.45, 7.47], "Si75": [1.69, 4.83, 3.19], "Si76": [4.71, 0.11, 1.89], "Si81": [-0.11, 0.58, 5.44], "Si88": [6.66, 2.77, 4.19], "Si91": [7.63, 1.23, 6.25], "Si95": [9.75, 2.95, 4.95], "Si96": [3.78, 2.79, 2.65], "Si99": [8.09, 5.25, 5.03], "Si101": [5.31, 5.08, 4.28], "Si105": [10.11, 6.57, 3.39], "Si106": [2.85, 7.05, 4.52], "Si111": [1.77, 2.86, 6.52], "Se112": [5.09, 0.48, 4.02]}}, {"charge": "−1", "unpaired_electrons": 0, "carriers": "on or beside the defect", "lowest_of_the_charges_tried_at_fermi_levels": "above 3.31 eV", "formation_energy_in_r2scan_ev": 7.85, "correction_included_in_hse06_ev": -0.04, "bonds_of_the_added_Se": "Si at 2.17, Si at 2.28, Si at 2.35 Å", "shortest_new_or_shortened_unbridged_contacts_between_the_films_cations": ["Si76–Si85 at 2.49 Å"], "other_minima": [{"uncorrected_energy_over_this_in_hse06_ev": 0.37, "unpaired_electrons": 2, "carriers": "some trapped elsewhere in the film"}], "unpaired_electrons_tried_in_either_method": [0, 2], "starts": {"HSE06": 2, "r²SCAN": 30}, "largest_force_ev_per_angstrom": 0.043, "relaxed_positions_of_atoms_that_moved_over_0.15_angstrom": {"N1": [6.49, 2.53, 5.72], "N3": [-0.15, 9.96, 6.12], "N4": [9.17, 1.23, 1.76], "N9": [10.34, 8.19, 4.03], "N14": [2.73, 8.22, 3.11], "N21": [2.81, 10.14, 1.12], "N26": [0.22, 0.31, 3.71], "N27": [6.21, 10.59, 1.39], "N28": [1.36, 1.18, 6.21], "N29": [5.05, 4.75, 5.99], "N30": [10.72, 2.88, 3.3], "N31": [6.93, 5.4, 3.77], "N40": [5.83, 7.88, 1.99], "N44": [8.71, 3.7, 4.39], "N49": [4.09, 1.44, 1.48], "N52": [7.65, 5.58, 6.58], "N56": [9.67, 5.94, 4.94], "N57": [7.48, 1.1, 7.87], "N59": [4.34, 6.45, 3.67], "N63": [9.31, 1.53, 5.67], "Si69": [1.9, 8.82, 1.67], "Si70": [3.03, 1.1, 4.97], "Si76": [4.61, -0.3, 2.04], "Si79": [7.71, 0.52, 2.32], "Si85": [4.55, 8.38, 3.07], "Si88": [6.13, 2.47, 4.04], "Si91": [7.69, 1.36, 6.19], "Si95": [10.03, 2.95, 5.01], "Si99": [8.13, 5.15, 4.99], "Si100": [0.49, 5.69, 5.93], "Si101": [5.23, 5.15, 4.21], "Si102": [8.88, 2.85, 2.76], "Se112": [5.1, 0.56, 4.17]}}], "notes_on_the_results": {"warnings": ["In Si₃N₄, in both HSE06 and r²SCAN, a longer search lowered a few sites of defects in place of N by 2 eV or more, as the network rebonded about them, so these formation energies are the least settled."]}}